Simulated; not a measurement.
{"series": "Ions by the loss of Br from GeMeₙBr, in the gas", "what_changes": "the number of Me ligands, n", "about": "These values are gathered from the members' own records, and the series may have further members that aren't given here. A pair of members is compared in the methods that have both. The methods disagree on it if two put it in opposite orders, each by more than any stated margin, and it's otherwise too close to tell if one is within that margin. Signs are counted likewise. A percentage is null where the mean size is within the margin. Agreement between methods doesn't show that they're right.", "quantities": [{"quantity": "the threshold at 0 K of dissociative attachment, with the electron on what is lost, in eV", "methods_and_checks": ["A threshold is the least energy that an electron has to bring for the parts at rest, with no barrier or resonance calculated, and a negative one means that the step gives out energy. Single points in PySCF, in a triple-zeta basis with diffuse functions (quadruple zeta for CCSD(T)), on ωB97X-D3(BJ) structures, with a shared spin–orbit shift and, unless the value is vertical, zero-point energy. A member may never have been made. Each ion has the lowest form that any start reached. Other isomers weren't searched for, and may lie lower. Thresholds of attachment aren't checked against measurements."], "members": [{"member": "e⁻ + GeBr → Ge + Br⁻", "note": "One determinant may give only part of the spin–orbit lowering of the free Ge, so thresholds that produce it may be too high.", "ωB97M-V": 0.2, "PBE0-D3(BJ)": 0.31, "r²SCAN-D4": 0.33, "B2GP-PLYP-D3(BJ)": 0.28, "CCSD(T)": 0.15}, {"member": "e⁻ + GeMeBr → GeMe + Br⁻", "ωB97M-V": 0.27, "PBE0-D3(BJ)": 0.34, "r²SCAN-D4": 0.32, "B2GP-PLYP-D3(BJ)": 0.34, "CCSD(T)": 0.27}, {"member": "e⁻ + GeMe2Br → GeMe2 + Br⁻", "note": "GeMe2 keeps 1 imaginary mode, of up to 65i cm⁻¹, which pushing the atoms that way didn't remove.", "ωB97M-V": -0.78, "PBE0-D3(BJ)": -0.55, "r²SCAN-D4": -0.51, "B2GP-PLYP-D3(BJ)": -0.64, "CCSD(T)": -0.76}, {"member": "e⁻ + GeMe3Br → GeMe3 + Br⁻", "ωB97M-V": 0.59, "PBE0-D3(BJ)": 0.61, "r²SCAN-D4": 0.53, "B2GP-PLYP-D3(BJ)": 0.66, "CCSD(T)": 0.62}], "agreement": {"margin": 0.05, "all methods": {"on_each_member's_sign": {"agree": 4, "disagree": 0}, "on_each_pair's_order": {"agree": 5, "disagree": 0, "too_close_to_tell": 1}}, "PBE0-D3(BJ) against ωB97M-V": {"on_each_member's_sign": {"agree": 4, "disagree": 0}, "on_each_pair's_order": {"agree": 5, "disagree": 0, "too_close_to_tell": 1}, "mean_difference": 0.107, "mean_absolute_difference_as_percent_of_the_mean_size": 23.4, "mean_absolute_difference_in_changes_between_members_as_percent_of_their_mean_size": 16.0}, "r²SCAN-D4 against ωB97M-V": {"on_each_member's_sign": {"agree": 4, "disagree": 0}, "on_each_pair's_order": {"agree": 5, "disagree": 0, "too_close_to_tell": 1}, "mean_difference": 0.0975, "mean_absolute_difference_as_percent_of_the_mean_size": 27.7, "mean_absolute_difference_in_changes_between_members_as_percent_of_their_mean_size": 25.6}, "B2GP-PLYP-D3(BJ) against ωB97M-V": {"on_each_member's_sign": {"agree": 4, "disagree": 0}, "on_each_pair's_order": {"agree": 6, "disagree": 0}, "mean_difference": 0.09, "mean_absolute_difference_as_percent_of_the_mean_size": 19.6, "mean_absolute_difference_in_changes_between_members_as_percent_of_their_mean_size": 5.3}, "CCSD(T) against ωB97M-V": {"on_each_member's_sign": {"agree": 4, "disagree": 0}, "on_each_pair's_order": {"agree": 6, "disagree": 0}, "mean_difference": 0.0, "mean_absolute_difference_as_percent_of_the_mean_size": 5.4, "mean_absolute_difference_in_changes_between_members_as_percent_of_their_mean_size": 6.2}}}, {"quantity": "the threshold at 0 K of dissociative ionisation, in eV", "methods_and_checks": ["A threshold is the least energy that an electron has to bring for the parts at rest, with no barrier or resonance calculated, and a negative one means that the step gives out energy. Single points in PySCF, in a triple-zeta basis with diffuse functions (quadruple zeta for CCSD(T)), on ωB97X-D3(BJ) structures, with a shared spin–orbit shift and, unless the value is vertical, zero-point energy. A member may never have been made. Each ion has the lowest form that any start reached. Other isomers weren't searched for, and may lie lower. The check that follows covers only the members that are marked as within it. On 16 measured thresholds of dissociative ionisation (of halomethanes, three hydrides and three carbonyls), ωB97M-V is off by a mean of 0.25 eV (2.1%), which passes the limit of 3% that was set beforehand, as do its trends."], "members": [{"member": "e⁻ + GeBr → Ge⁺ + Br + 2 e⁻", "ωB97M-V": 11.08, "PBE0-D3(BJ)": 11.4, "r²SCAN-D4": 11.61, "B2GP-PLYP-D3(BJ)": 11.23, "CCSD(T)": 11.21}, {"member": "e⁻ + GeMeBr → GeMe⁺ + Br + 2 e⁻", "ωB97M-V": 10.4, "PBE0-D3(BJ)": 10.62, "r²SCAN-D4": 10.76, "B2GP-PLYP-D3(BJ)": 10.53, "CCSD(T)": 10.54}, {"member": "e⁻ + GeMe2Br → GeMe2⁺ + Br + 2 e⁻", "ωB97M-V": 10.29, "PBE0-D3(BJ)": 10.44, "r²SCAN-D4": 10.54, "B2GP-PLYP-D3(BJ)": 10.4, "CCSD(T)": 10.46}, {"member": "e⁻ + GeMe3Br → GeMe3⁺ + Br + 2 e⁻", "ωB97M-V": 10.05, "PBE0-D3(BJ)": 10.13, "r²SCAN-D4": 10.22, "B2GP-PLYP-D3(BJ)": 10.14, "CCSD(T)": 10.21}], "agreement": {"margin": 0.05, "all methods": {"on_each_member's_sign": {"agree": 4, "disagree": 0}, "on_each_pair's_order": {"agree": 6, "disagree": 0}}, "PBE0-D3(BJ) against ωB97M-V": {"on_each_member's_sign": {"agree": 4, "disagree": 0}, "on_each_pair's_order": {"agree": 6, "disagree": 0}, "mean_difference": 0.192, "mean_absolute_difference_as_percent_of_the_mean_size": 1.8, "mean_absolute_difference_in_changes_between_members_as_percent_of_their_mean_size": 24.7}, "r²SCAN-D4 against ωB97M-V": {"on_each_member's_sign": {"agree": 4, "disagree": 0}, "on_each_pair's_order": {"agree": 6, "disagree": 0}, "mean_difference": 0.327, "mean_absolute_difference_as_percent_of_the_mean_size": 3.1, "mean_absolute_difference_in_changes_between_members_as_percent_of_their_mean_size": 37.2}, "B2GP-PLYP-D3(BJ) against ωB97M-V": {"on_each_member's_sign": {"agree": 4, "disagree": 0}, "on_each_pair's_order": {"agree": 6, "disagree": 0}, "mean_difference": 0.12, "mean_absolute_difference_as_percent_of_the_mean_size": 1.1, "mean_absolute_difference_in_changes_between_members_as_percent_of_their_mean_size": 6.2}, "CCSD(T) against ωB97M-V": {"on_each_member's_sign": {"agree": 4, "disagree": 0}, "on_each_pair's_order": {"agree": 6, "disagree": 0}, "mean_difference": 0.15, "mean_absolute_difference_as_percent_of_the_mean_size": 1.4, "mean_absolute_difference_in_changes_between_members_as_percent_of_their_mean_size": 4.4}}}, {"quantity": "the threshold at 0 K of dissociative attachment, with the electron on what remains, in eV", "methods_and_checks": ["A threshold is the least energy that an electron has to bring for the parts at rest, with no barrier or resonance calculated, and a negative one means that the step gives out energy. Single points in PySCF, in a triple-zeta basis with diffuse functions (quadruple zeta for CCSD(T)), on ωB97X-D3(BJ) structures, with a shared spin–orbit shift and, unless the value is vertical, zero-point energy. A member may never have been made. Each ion has the lowest form that any start reached. Other isomers weren't searched for, and may lie lower. Thresholds of attachment aren't checked against measurements."], "members": [{"member": "e⁻ + GeBr → Ge⁻ + Br", "ωB97M-V": 2.27, "PBE0-D3(BJ)": 2.26, "r²SCAN-D4": 2.22, "B2GP-PLYP-D3(BJ)": 2.35, "CCSD(T)": 2.14}, {"member": "e⁻ + GeMeBr → GeMe⁻ + Br", "ωB97M-V": 2.79, "PBE0-D3(BJ)": 2.75, "r²SCAN-D4": 2.68, "B2GP-PLYP-D3(BJ)": 2.83, "CCSD(T)": 2.7}, {"member": "e⁻ + GeMe2Br → GeMe2⁻ + Br", "ωB97M-V": 1.98, "PBE0-D3(BJ)": 2.13, "r²SCAN-D4": 2.13, "B2GP-PLYP-D3(BJ)": 2.1, "CCSD(T)": 1.96}, {"member": "e⁻ + GeMe3Br → GeMe3⁻ + Br", "ωB97M-V": 2.6, "PBE0-D3(BJ)": 2.77, "r²SCAN-D4": 2.73, "B2GP-PLYP-D3(BJ)": 2.73, "CCSD(T)": 2.62}], "agreement": {"margin": 0.05, "all methods": {"on_each_member's_sign": {"agree": 4, "disagree": 0}, "on_each_pair's_order": {"agree": 5, "disagree": 0, "too_close_to_tell": 1}}, "PBE0-D3(BJ) against ωB97M-V": {"on_each_member's_sign": {"agree": 4, "disagree": 0}, "on_each_pair's_order": {"agree": 5, "disagree": 0, "too_close_to_tell": 1}, "mean_difference": 0.0675, "mean_absolute_difference_as_percent_of_the_mean_size": 3.8, "mean_absolute_difference_in_changes_between_members_as_percent_of_their_mean_size": 28.6}, "r²SCAN-D4 against ωB97M-V": {"on_each_member's_sign": {"agree": 4, "disagree": 0}, "on_each_pair's_order": {"agree": 5, "disagree": 0, "too_close_to_tell": 1}, "mean_difference": 0.03, "mean_absolute_difference_as_percent_of_the_mean_size": 4.6, "mean_absolute_difference_in_changes_between_members_as_percent_of_their_mean_size": 34.8}, "B2GP-PLYP-D3(BJ) against ωB97M-V": {"on_each_member's_sign": {"agree": 4, "disagree": 0}, "on_each_pair's_order": {"agree": 6, "disagree": 0}, "mean_difference": 0.0925, "mean_absolute_difference_as_percent_of_the_mean_size": 3.8, "mean_absolute_difference_in_changes_between_members_as_percent_of_their_mean_size": 11.2}, "CCSD(T) against ωB97M-V": {"on_each_member's_sign": {"agree": 4, "disagree": 0}, "on_each_pair's_order": {"agree": 6, "disagree": 0}, "mean_difference": -0.055, "mean_absolute_difference_as_percent_of_the_mean_size": 2.7, "mean_absolute_difference_in_changes_between_members_as_percent_of_their_mean_size": 18.8}}}]}